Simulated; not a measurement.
{"formula": "La3AlN", "space_group": "Pm-3m", "property": "surface energy and work function", "of": {"face": "(1 1 1)", "terminations": ["La3Al, with N at 1.47 Å beneath it as cut", "N, with La3Al at 1.47 Å beneath it as cut"]}, "method": {"name": "r²SCAN+rVV10 on a slab", "program": "dft", "known_error": "In our r²SCAN tests, work functions were 0.2 eV too low on average and up to 0.7 (37 faces of 16 crystals), and five elements' mean surface energies within 21% of measurement; compounds' are untested."}, "notes": ["The surface stress is rough: in our test on one face of a metal, it went from 0.8 to 1.9 N/m with the mesh and the thickness.", "The cut breaks 13.4 La–Al (3.59 Å), 13.4 La–La (3.59 Å) and 6.7 La–N (2.54 Å) bonds per nm², for the two new faces together.", "The slab's two sides differ, so its energy and stress are their means, and any pair of numbers is in the order of the terminations.", "The slab is bare and stoichiometric. A learned potential (PET-OMat) chose its cut and starting positions, from which r²SCAN+rVV10 relaxed it, with its middle held. A reconstruction may have been missed, and no other thickness was tried."], "structure": {"cell": {"a": 5.082}, "sites": [["La", "3c", 0, 0.5, 0.5], ["Al", "1a", 0, 0, 0], ["N", "1b", 0.5, 0.5, 0.5]], "relaxed_in": "r²SCAN+rVV10", "starting_structure": "a calculated one from the Materials Project", "slab": {"atoms": 25, "thickness_A": 14.7, "surface_cell": {"a": 7.19, "b": 7.19, "gamma": 60.0}}}, "values": {"mean_surface_energy_J_per_m2": 1.28, "work_function_eV": [3.08, 3.32], "mean_tensile_surface_stress_averaged_over_directions_N_per_m": 0.7, "outer_atoms_move_out_from_slab_middle_A": [{"La": 0.01, "Al": -0.21}, {"N": -0.71}]}, "ground_state": {"method": "r²SCAN+rVV10", "program": "dft", "energy_above_hull_meV_per_atom": 0, "magnetic_order": "none"}, "notes_on_the_results": {"notes": ["Another cut of this face gives 1.25 J/m²."]}, "run_times": {"this_property": ["The learned potential PET-OMat, first guess at the structure, which DFT may not use (5 atoms): 10 s on 4 vCPUs (AMD EPYC).", "The learned potential PET-OMat, screening and relaxations of candidate slabs, 3 runs (at most 112 atoms): from 32 s (1 face) to 2.8 min (7 faces) on 16 vCPUs (AMD EPYC), summing to 4.3 min.", "r²SCAN+rVV10 relaxation in a fixed cell, 4 runs (cell with vacuum): from 20 s (15 atoms, 64 k-points, 4 steps) to 1.9 min (50 atoms, 18 k-points, 6 steps) on 16 vCPUs (AMD EPYC), summing to 4.0 min.", "r²SCAN+rVV10 single point, 5 runs: from 15 s (15 atoms, 121 k-points, cell with vacuum) to 82 s (50 atoms, 40 k-points, cell with vacuum) on 16 vCPUs (AMD EPYC), summing to 4.1 min.", "r²SCAN+rVV10 single point, 3 runs (5 atoms): from 22 s (1,573 k-points) to 48 s (1,472 k-points) on 4 vCPUs (AMD EPYC), summing to 1.8 min.", "Together these used 3.4 vCPU-hours.", "These runs were for 4 cuts of its faces together."]}}